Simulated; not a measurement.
{"material": "amorphous SiO₂/largely crystalline HfO₂ with an oxide layer of 50% Mo and 50% Zr", "family": "dipole layers between amorphous silica and largely crystalline hafnia", "design": {"dopant": "Zr", "codopant": "Mo", "share": 50}, "added_cations_1e14_per_cm2": {"Mo": 3.63, "Zr": 3.63}, "method": "Learned potentials made this structure. NEP89 quenched the two films, and PET-MAD relaxed them, and then, with every mass set to 25 u, melted the middle of the stack at 5000 K, held it at 3200 K for 4.5 ps, cooled it to 1400 K in 9 ps and then to 100 K, and relaxed it. r²SCAN at 500 eV (PAW, Γ point, dipole correction) then relaxed it for up to 12 steps, towards 0.12 eV/Å. Atoms tagged 0 stayed where the potentials put them, and those tagged 2 moved as one body. The undoped stacks' and crystalline oxides' values were calculated beforehand in the DFT code, with the same PAW files. A threshold shift is the vacuum step of a blank, which is the same stack with a layer of HfO₂, less this stack's.", "check_against_measurements": "This method missed its check: for six elements, differences between mean shifts were 0.32 V off, where 0.25 was allowed and predicting no change gives 0.44. That supports a large change's direction, and not its size. The other quantities are unchecked. No measured shift was compared for Mo. No measured shift was compared for Zr.", "limits": "There is no silicon channel, gate metal or fixed charge, and the layer was put at the interface by hand. The potentials have no explicit long-range electrostatics. PET-MAD's energies favour large dipoles more than r²SCAN's do, so it probably exaggerates differences between layers. The slab's free faces can set its gap. The melt's height is fixed by an assumed volume for each oxide, which the added thickness mostly repeats.", "note": "This is one small glass. Its step scatters from glass to glass by 0.6 to 1.2 V, depending on the layer, so only the mean of many is a prediction. A state's shares are as the DFT code divides it among the atoms, and another division would give other shares.", "zero_of_the_shifts": "The blank only adds HfO₂ to HfO₂, which should shift nothing, yet its vacuum step lies 0.26 ± 0.05 V from that of the stack with no layer, for an unknown cause. So the zero of these shifts is unsure by about that much, and those from the blank were mostly more negative than the measured ones. This layer's mean shift is negative from the blank and positive from the stack with no layer, so the calculation doesn't show which way it moves a threshold.", "threshold_shift_of_all_cells_V": {"mean": -0.153, "standard_error": 0.071, "cells": 123, "mean_from_the_stack_with_no_layer": 0.115}, "r2SCAN": {"vacuum_step_hafnia_less_silica_eV": -1.427, "slab_gap_eV": 2.281, "highest_filled_state_shares": {"O": 0.94, "Si": 0.0, "Hf": 0.06, "Zr": 0.0, "Mo": 0.0}, "lowest_empty_state_shares": {"O": 0.39, "Si": 0.0, "Hf": 0.04, "Zr": 0.01, "Mo": 0.56}, "threshold_shift_V": -0.074, "largest_force_left_eV_per_angstrom": 0.096, "dopants": {"Mo": {"effective_coordination_number": 3.98, "oxygen_bond_angstrom": 1.784, "share_of_its_oxygens_on_Si": 0.0, "share_of_its_oxygens_on_Hf": 0.76}, "Zr": {"effective_coordination_number": 5.66, "oxygen_bond_angstrom": 2.104, "share_of_its_oxygens_on_Si": 0.3, "share_of_its_oxygens_on_Hf": 0.7}}, "Si_O_Si_bridges": 44, "oxygens_on_one_Si": 8, "O_O_bonds": 0}, "structure_from_the_learned_potentials": {"cell_angstrom": [10.5, 10.5, 30.0], "elements": "O Si O O O O Si O O O Si O O O Si O O Si O Si O Si O O O Si O Si Si O Si Si O O O O Si O O O O O Si O O O O O Si Si Si Si O O O O O O O O Si O O Si Si Si O O Si O Si O O Hf O Hf Hf Hf Hf O Hf O Hf Hf O O Hf O Hf O Hf O Hf O O Hf O O O Hf O Hf O O O O O O O O O O Hf O O O O O O O O O O O Hf Hf Hf O Hf O O Hf O O O O Hf O Hf O Hf O O O O O Zr Zr O Mo O O O O O O O O Zr Mo O Mo O O O O Zr O O O O Mo", "tags": "0101000010011010010001010111010000100011110111101101010110111110100100111122112212211212121122221111122122211221212221111222122111121211122221211111111111111111111111111111", "positions_angstrom": [[2.121, 7.28, 5.23], [6.663, 9.014, 9.875], [10.264, 1.556, 7.965], [0.758, 9.45, 16.927], [2.691, 8.242, 7.72], [8.355, 8.876, 6.785], [4.831, 10.38, 6.114], [0.05, 10.174, 6.004], [5.279, 3.57, 10.663], [6.27, 8.581, 8.353], [0.687, 0.964, 6.742], [2.63, 8.808, 10.269], [1.367, 2.516, 9.946], [10.127, 7.461, 5.601], [1.528, 8.001, 11.134], [0.096, 8.623, 8.017], [5.405, 4.219, 6.38], [5.088, 5.112, 10.146], [1.073, 3.748, 7.57], [0.381, 2.865, 8.724], [3.674, 9.359, 5.536], [9.15, 4.097, 10.713], [3.021, 3.514, 5.707], [7.462, 10.366, 10.298], [0.8, 4.905, 5.246], [0.389, 9.247, 15.298], [6.13, 5.968, 11.107], [6.535, 3.085, 11.621], [0.868, 6.426, 5.814], [1.538, 6.083, 17.06], [1.425, 3.586, 5.995], [3.498, 0.993, 8.337], [4.831, 1.484, 5.64], [4.603, 10.494, 7.706], [9.312, 0.581, 12.076], [6.742, 6.724, 6.623], [9.913, 8.779, 6.555], [4.023, 2.496, 7.939], [3.577, 0.658, 9.942], [2.106, 4.012, 12.007], [3.513, 9.646, 12.419], [8.856, 5.649, 11.058], [6.857, 8.356, 6.867], [3.566, 5.569, 10.447], [2.123, 6.872, 12.201], [9.773, 3.912, 9.25], [7.673, 7.902, 10.508], [1.055, 6.288, 7.433], [2.909, 5.41, 11.929], [7.613, 6.596, 11.416], [1.317, 7.613, 8.323], [0.282, 0.108, 12.599], [0.813, 2.128, 5.592], [0.626, 9.119, 11.931], [2.126, 0.716, 7.484], [1.852, 4.114, 15.018], [6.655, 4.008, 12.927], [6.137, 9.443, 5.871], [7.779, 3.294, 10.622], [0.964, 7.154, 9.867], [3.788, 9.778, 10.823], [10.149, 3.424, 11.788], [4.102, 5.284, 12.981], [5.452, 5.758, 6.994], [7.706, 0.306, 11.873], [3.242, 7.932, 6.202], [4.287, 6.706, 6.387], [5.233, 9.106, 10.609], [4.372, 2.923, 6.396], [5.309, 5.519, 8.6], [1.132, 2.813, 11.542], [7.616, 6.826, 13.054], [4.232, 4.522, 21.115], [0.878, 5.61, 19.419], [2.497, 3.407, 22.749], [4.248, 4.821, 23.234], [5.923, 3.024, 20.643], [0.664, 0.284, 18.736], [4.247, 10.068, 23.248], [6.002, 5.933, 22.954], [4.201, 5.764, 19.374], [9.496, 3.403, 22.753], [0.747, 4.818, 23.234], [2.428, 8.403, 20.684], [0.938, 4.478, 21.05], [2.497, 0.681, 22.952], [5.718, 8.099, 17.243], [4.246, 8.694, 24.72], [7.548, 8.395, 14.476], [7.744, 3.446, 24.707], [6.174, 3.726, 17.012], [4.213, 1.974, 20.923], [9.498, 2.152, 24.336], [2.497, 8.655, 22.764], [4.244, 3.449, 24.705], [0.748, 10.067, 23.248], [6.648, 1.539, 12.079], [5.443, 7.796, 14.048], [4.061, 0.871, 17.342], [5.999, 8.438, 20.66], [1.748, 8.341, 15.033], [7.749, 4.819, 23.238], [0.747, 6.253, 24.765], [4.228, 6.757, 17.552], [4.248, 1.01, 24.765], [5.995, 3.409, 22.75], [5.995, 8.656, 22.765], [7.751, 7.348, 20.859], [7.645, 2.13, 21.003], [0.748, 1.009, 24.766], [0.75, 3.447, 24.705], [5.647, 9.373, 18.868], [2.498, 7.4, 24.344], [6.231, 6.861, 19.042], [7.753, 6.253, 24.768], [9.497, 0.676, 22.957], [6.0, 0.681, 22.954], [7.637, 9.868, 21.03], [4.093, 0.269, 14.524], [4.3, 7.255, 20.766], [0.814, 9.792, 20.959], [9.499, 5.931, 22.95], [9.496, 8.652, 22.763], [4.248, 6.254, 24.764], [4.134, 0.532, 19.441], [7.746, 10.066, 23.25], [5.998, 2.157, 24.335], [6.433, 9.856, 15.997], [2.544, 3.185, 20.662], [5.956, 1.451, 19.219], [7.568, 4.731, 20.778], [2.498, 2.157, 24.334], [4.214, 9.776, 21.07], [2.496, 5.933, 22.949], [2.563, 9.481, 18.858], [2.211, 1.511, 19.503], [7.984, 0.889, 19.597], [7.748, 1.008, 24.77], [9.499, 7.399, 24.344], [0.748, 8.694, 24.72], [5.999, 7.402, 24.346], [0.712, 7.221, 20.865], [7.743, 8.693, 24.721], [2.621, 4.467, 19.098], [2.381, 7.006, 19.148], [7.88, 2.325, 17.782], [9.549, 8.421, 20.655], [2.422, 8.035, 17.193], [9.458, 6.594, 19.218], [2.767, 5.095, 16.03], [7.191, 7.439, 16.219], [9.414, 9.654, 19.079], [10.373, 4.178, 18.358], [5.91, 2.119, 15.736], [1.282, 1.351, 12.229], [6.222, 4.977, 15.565], [9.454, 8.577, 15.035], [7.742, 4.982, 17.919], [3.641, 8.6, 14.11], [9.663, 2.836, 17.396], [3.422, 6.44, 15.081], [5.072, 0.572, 15.924], [0.377, 1.539, 17.074], [7.346, 9.747, 13.033], [9.348, 3.499, 15.877], [9.837, 1.648, 19.366], [5.867, 5.628, 13.764], [4.065, 4.027, 16.722], [0.452, 10.47, 14.218], [4.043, 8.916, 16.27], [5.552, 4.201, 18.936], [7.801, 5.864, 19.437]]}, "structure_after_r2SCAN": {"cell_angstrom": [10.5, 10.5, 30.0], "elements": "O Si O O O O Si O O O Si O O O Si O O Si O Si O Si O O O Si O Si Si O Si Si O O O O Si O O O O O Si O O O O O Si Si Si Si O O O O O O O O Si O O Si Si Si O O Si O Si O O Hf O Hf Hf Hf Hf O Hf O Hf Hf O O Hf O Hf O Hf O Hf O O Hf O O O Hf O Hf O O O O O O O O O O Hf O O O O O O O O O O O Hf Hf Hf O Hf O O Hf O O O O Hf O Hf O Hf O O O O O Zr Zr O Mo O O O O O O O O Zr Mo O Mo O O O O Zr O O O O Mo", "tags": "0101000010011010010001010111010000100011110111101101010110111110100100111122112212211212121122221111122122211221212221111222122111121211122221211111111111111111111111111111", "positions_angstrom": [[2.121, 7.28, 5.23], [6.54, 8.994, 9.876], [10.264, 1.556, 7.965], [0.216, 9.539, 16.806], [2.691, 8.242, 7.72], [8.355, 8.876, 6.785], [4.831, 10.38, 6.114], [0.05, 10.174, 6.004], [5.078, 3.598, 10.621], [6.27, 8.581, 8.353], [0.687, 0.964, 6.742], [2.416, 8.981, 10.161], [1.316, 2.567, 9.99], [10.127, 7.461, 5.601], [1.395, 8.132, 11.082], [0.096, 8.623, 8.017], [5.405, 4.219, 6.38], [4.936, 5.142, 10.116], [1.073, 3.748, 7.57], [0.381, 2.865, 8.724], [3.674, 9.359, 5.536], [8.968, 4.082, 10.624], [3.021, 3.514, 5.707], [7.263, 10.389, 10.239], [0.8, 4.905, 5.246], [-0.084, 9.328, 15.185], [5.942, 5.992, 11.108], [6.356, 3.1, 11.531], [0.868, 6.426, 5.814], [0.958, 6.207, 16.885], [1.425, 3.586, 5.995], [3.498, 0.993, 8.337], [4.831, 1.484, 5.64], [4.603, 10.494, 7.706], [9.079, 0.614, 11.981], [6.742, 6.724, 6.623], [9.913, 8.779, 6.555], [4.023, 2.496, 7.939], [3.583, 0.703, 9.943], [1.794, 4.202, 11.981], [3.395, 9.578, 12.332], [8.649, 5.622, 11.03], [6.857, 8.356, 6.867], [3.41, 5.626, 10.393], [2.086, 7.055, 12.18], [9.701, 3.881, 9.211], [7.55, 7.92, 10.561], [1.055, 6.288, 7.433], [2.738, 5.501, 11.873], [7.432, 6.593, 11.434], [1.317, 7.613, 8.323], [0.04, 0.203, 12.546], [0.813, 2.128, 5.592], [0.476, 9.217, 11.9], [2.126, 0.716, 7.484], [1.237, 4.104, 14.946], [6.507, 4.004, 12.848], [6.137, 9.443, 5.871], [7.582, 3.302, 10.499], [0.918, 7.158, 9.874], [3.684, 9.783, 10.758], [9.914, 3.399, 11.738], [3.898, 5.262, 12.937], [5.452, 5.758, 6.994], [7.478, 0.336, 11.805], [3.242, 7.932, 6.202], [4.287, 6.706, 6.387], [5.066, 9.002, 10.521], [4.372, 2.923, 6.396], [5.309, 5.519, 8.6], [0.938, 2.896, 11.551], [7.345, 6.844, 13.064], [3.574, 4.698, 20.916], [0.242, 5.758, 19.173], [1.845, 3.606, 22.534], [3.595, 5.02, 23.02], [5.289, 3.198, 20.452], [0.042, 0.408, 18.57], [3.595, 10.268, 23.033], [5.349, 6.132, 22.739], [3.58, 5.914, 19.189], [8.844, 3.602, 22.538], [0.095, 5.018, 23.02], [1.81, 8.556, 20.486], [0.297, 4.654, 20.814], [1.845, 0.88, 22.737], [5.188, 8.205, 17.059], [3.594, 8.894, 24.505], [7.085, 8.484, 14.433], [7.091, 3.645, 24.492], [5.586, 3.677, 16.933], [3.581, 2.148, 20.698], [8.846, 2.352, 24.122], [1.844, 8.854, 22.55], [3.592, 3.648, 24.49], [0.096, 10.266, 23.033], [6.423, 1.561, 11.99], [5.042, 7.71, 14.055], [3.395, 0.932, 17.135], [5.383, 8.609, 20.463], [1.249, 8.394, 14.922], [7.097, 5.018, 23.023], [0.095, 6.452, 24.55], [3.65, 6.872, 17.348], [3.596, 1.209, 24.55], [5.342, 3.608, 22.536], [5.343, 8.856, 22.55], [7.126, 7.523, 20.681], [7.013, 2.303, 20.746], [0.096, 1.208, 24.552], [0.098, 3.647, 24.49], [5.066, 9.52, 18.652], [1.845, 7.599, 24.129], [5.616, 6.985, 18.866], [7.101, 6.452, 24.553], [8.845, 0.875, 22.742], [5.347, 0.88, 22.739], [6.981, 10.057, 20.819], [3.379, 0.347, 14.358], [3.681, 7.429, 20.566], [0.175, 9.969, 20.723], [8.846, 6.13, 22.735], [8.843, 8.852, 22.548], [3.595, 6.453, 24.549], [3.501, 0.703, 19.225], [7.094, 10.266, 23.035], [5.346, 2.356, 24.12], [5.837, 9.913, 15.749], [1.899, 3.349, 20.452], [5.315, 1.67, 18.934], [6.887, 4.919, 20.652], [1.846, 2.357, 24.119], [3.592, 9.957, 20.86], [1.844, 6.132, 22.734], [1.992, 9.612, 18.682], [1.576, 1.655, 19.313], [7.342, 1.05, 19.352], [7.096, 1.207, 24.555], [8.847, 7.598, 24.129], [0.095, 8.894, 24.505], [5.347, 7.601, 24.131], [0.074, 7.4, 20.634], [7.09, 8.892, 24.506], [2.003, 4.603, 18.876], [1.782, 7.134, 18.976], [7.3, 2.376, 17.495], [8.906, 8.576, 20.446], [1.881, 8.14, 17.044], [8.816, 6.725, 19.018], [2.167, 5.137, 15.89], [6.772, 7.555, 16.221], [8.761, 9.791, 18.859], [9.8, 4.288, 18.109], [5.24, 2.157, 15.544], [1.073, 1.436, 12.251], [5.819, 4.953, 15.529], [8.99, 8.672, 14.912], [7.154, 4.978, 17.86], [3.188, 8.46, 13.968], [9.096, 2.934, 17.158], [2.795, 6.431, 14.862], [4.402, 0.606, 15.712], [-0.182, 1.644, 16.877], [7.047, 9.768, 12.924], [8.818, 3.577, 15.626], [9.208, 1.786, 19.142], [5.668, 5.577, 13.709], [3.501, 4.11, 16.548], [0.06, 10.576, 14.16], [3.506, 8.98, 16.061], [4.907, 4.347, 18.765], [7.169, 6.002, 19.272]]}, "run_times": ["melt and quench of 2 cells with the learned potential PET-MAD, 64 runs (172 atoms): 2,144 to 6,633 s each on 4 vCPUs (AMD EPYC, Intel Xeon).", "r²SCAN relaxation, 127 runs (172 atoms): 118 to 975 s each on 16 vCPUs (AMD EPYC, Intel Xeon).", "HSE06 single point, 4 runs (172 atoms): 532 to 841 s each on 16 vCPUs (AMD EPYC)."]}